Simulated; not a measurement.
{"formula": "NaCaDyF6", "space_group": "P3", "property": "relaxed structure and formation energy", "method": {"name": "r²SCAN", "program": "our DFT code", "known_error": "On compounds of trivalent lanthanides with 4f in the core in our tests, it missed measured volumes by 1.5% and five formation enthalpies by 0.1 eV per atom on average. Its competing phases and elements may have used any of our builds. Put on one zero, their energies agreed within 0.13 meV per atom in nine of ten, but about one magnetic run in fifty ended in another state."}, "notes": ["A learned potential took the relaxation's first steps, and DFT finished it. No distortion of lower symmetry was looked for, except any that an order of spins or orbitals brings, so the crystal may be unstable against one.", "The hull is built from a list of measured and predicted phases of these elements, in the same method. Most of those were relaxed by a learned potential and then loosely by DFT, which in a few left the potential's cell as it was.", "A label such as F1 counts that element's sites, in the structure's order.", "The formation energy is relative to bcc Na, fcc Ca, hcp Dy (taken without spin, though weak 5d moments would lower that metal by about 20 meV per atom in r²SCAN with 4f frozen) and F₂ molecules.", "Our list of phases has no other structure of this formula, so none was compared.", "Dy is calculated as trivalent, with its 4f electrons held in the core, so their moment and levels are left out. Its PAW file is pslibrary's, regenerated with an added f projector that was set by agreement with VASP.", "Holding 4f in the core leaves false steps in formation energy from one lanthanide to the next. The energy above the hull mostly cancels these steps. A frozen 4f shell overstates the lanthanides' contraction. In our r²SCAN tests against measured cells, insulators' volumes were typically 2% too large with Pr or Nd and 1 to 2% too small with Dy to Tm, against 0.5% too large with Y, La or Lu.", "The gap in r²SCAN is usually too narrow, but the 4f levels that are left out, above all Pr's and Tb's, can really lie inside a wide gap, and make the real one narrower still."], "values": {"formation_energy_eV_per_atom": -4.119, "energy_above_hull_meV_per_atom": 0, "band_gap_eV": 8.57, "gap_is_direct": true, "least_direct_gap_eV": 8.57, "density_g_per_cm3": 5.2, "volume_Å3_per_atom": 12.05, "magnetic_order_without_4f_moments": "none", "dimensions_of_bonding": 3, "is_polar": true, "nearest_neighbours_Å": {"Dy–F": 2.27, "Na–F": 2.28, "Ca–F": 2.37}, "neighbours": {"Na": "6 F (3 at 2.28 and 3 at 2.32 Å)", "Ca": "9 F (3 at 2.37, 3 at 2.39 and 3 at 2.41 Å) [CaF₉ tricapped trigonal prism]", "Dy": "9 F (3 at 2.27, 3 at 2.32 and 3 at 2.33 Å) [DyF₉ tricapped trigonal prism]", "F1": "1 Dy at 2.27 Å, 1 Na at 2.32 Å and 2 Ca at 2.39 and 2.41 Å", "F2": "1 Na at 2.28 Å, 2 Dy at 2.32 and 2.33 Å and 1 Ca at 2.37 Å"}, "shortest_distances_of_other_pairs_Å": {"Na–Ca": 3.53, "Na–Na": 3.54, "Ca–Ca": 3.54, "Dy–Dy": 3.54, "Na–Dy": 3.58, "Ca–Dy": 3.85}, "lowest_mixture_of_other_formulas": [{"formula": "NaDyF4", "space_group": "P3", "share_of_atoms": 0.667, "formation_energy_eV_per_atom": -4.047, "structure_is_by_analogy": true}, {"formula": "CaF2", "space_group": "Fm-3m", "share_of_atoms": 0.333, "formation_energy_eV_per_atom": -4.245, "structure_is_from": "the Materials Project"}], "energy_above_that_mixture_meV_per_atom": -6}, "structure": {"cell": {"a": 5.951, "c": 3.536}, "sites": [["Na", "1a", 0, 0, 0], ["Ca", "1b", "1/3", "2/3", 0.2237], ["Dy", "1c", "2/3", "1/3", 0.7119], ["F", "3d", 0.0712, 0.6879, 0.7196], ["F", "3d", 0.3997, 0.0935, 0.2142]], "relaxed_in": "r²SCAN", "before_relaxation": {"source": "a calculated one, made by putting other elements into a structure from the Materials Project or the Crystallography Open Database and relaxing it with the learned potential PET-OMat", "space_group": "P3", "cell": {"a": 6.032, "c": 3.599}, "sites": [["Na", "1a", 0, 0, 0], ["Ca", "1b", "1/3", "2/3", 0.2452], ["Dy", "1c", "2/3", "1/3", 0.7316], ["F", "3d", 0.0695, 0.6836, 0.7395], ["F", "3d", 0.3986, 0.0943, 0.2354]]}}, "notes_on_the_results": {"notes": ["Through its 6 F, Na shares edges with 3 Ca and 3 Dy, and corners with 3 Ca and 3 Dy. Through its 9 F, Ca shares faces with 2 Ca, edges with 3 Na and 6 Dy, and corners with 3 Na. Through its 9 F, Dy shares faces with 2 Dy, edges with 3 Na and 6 Ca, and corners with 3 Na.", "No moments survive from a start with parallel spins.", "The band gap is direct, at Γ."]}, "run_times": {"relaxation_and_ground_state": ["The learned potential PET-OMat, first guess at the structure, which DFT may not use (9 atoms): 7 s on 4 vCPUs (AMD EPYC).", "Our DFT code, r²SCAN single point, 2 runs (9 atoms): 15 s (112 k-points, spin-polarised) and 21 s (384 k-points) on 4 vCPUs (Intel Xeon).", "Our DFT code, r²SCAN relaxation (9 atoms, 112 k-points, 6 steps): 21 s on 4 vCPUs (Intel Xeon).", "Our DFT code, r²SCAN single point with band energies, 2 runs (9 atoms, 112 k-points): 7 s (bands at 25 k-points) and 21 s (bands at 92 k-points) on 4 vCPUs (Intel Xeon).", "Together these used 6.1 vCPU-minutes."]}}